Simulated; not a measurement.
{"formula": "Ca3Au3Zn", "space_group": "C2/m", "property": "electric field gradients and quadrupole couplings", "method": {"name": "r²SCAN", "program": "dft", "known_error": "These runs use's own PAW data, which differ from the ground state's."}, "notes": ["The gradients are for atoms at rest. Vzz is the tensor's principal value of largest size. A coupling is the size of eQVzz/h, for the isotope's tabulated quadrupole moment Q (Stone, IAEA, INDC(NDS)-0833, 2021). A site's number counts its element's sites in the structure's order.", "Spin–orbit coupling is left out, which can move the gradients at and beside Au. In our tests it moved some heavy elements' by next to nothing, and Bi's in Bi₂Se₃ by over half."], "caution": "Some of these results are doubtful; see the notes after them.", "structure": {"cell": {"a": 11.01, "b": 4.279, "c": 15.007, "beta": 109.55}, "sites": [["Ca", "4i", 0.0264, 0, 0.3863], ["Ca", "4i", 0.1047, 0, 0.9216], ["Ca", "4i", 0.2435, 0, 0.2316], ["Au", "4i", 0.3623, 0, 0.4539], ["Au", "4i", 0.3833, 0, 0.9223], ["Au", "4i", 0.4685, 0, 0.762], ["Zn", "4i", 0.2672, 0, 0.603]], "relaxed_in": "r²SCAN", "starting_structure": "a calculated one from the Alexandria database"}, "values": {"sites": {"Ca1": {"Vzz_1e21_V_per_m2": 1.46, "asymmetry": 0.64, "isotope": "43Ca", "quadrupole_coupling_size_MHz": 1.44, "highest_NQR_line_MHz": 0.295}, "Ca2": {"Vzz_1e21_V_per_m2": -0.47, "asymmetry": 0.99, "isotope": "43Ca", "quadrupole_coupling_size_MHz": 0.468, "highest_NQR_line_MHz": 0.09}, "Ca3": {"Vzz_1e21_V_per_m2": -0.73, "asymmetry": 0.07, "isotope": "43Ca", "quadrupole_coupling_size_MHz": 0.723, "highest_NQR_line_MHz": 0.155}, "Au1": {"Vzz_1e21_V_per_m2": -11.6, "asymmetry": 0.92, "Vzz_axis": "at 57° to its shortest bond (to Zn)", "isotope": "197Au", "quadrupole_coupling_size_MHz": 154, "highest_NQR_line_MHz": 87.1}, "Au2": {"Vzz_1e21_V_per_m2": 11.8, "asymmetry": 0.5, "Vzz_axis": "along b", "isotope": "197Au", "quadrupole_coupling_size_MHz": 157, "highest_NQR_line_MHz": 81.5}, "Au3": {"Vzz_1e21_V_per_m2": -13.0, "asymmetry": 0.9, "Vzz_axis": "at 17° to its shortest bond (to Zn)", "isotope": "197Au", "quadrupole_coupling_size_MHz": 172, "highest_NQR_line_MHz": 96.8}, "Zn": {"Vzz_1e21_V_per_m2": 2.95, "asymmetry": 0.32, "isotope": "67Zn", "quadrupole_coupling_size_MHz": 8.69, "highest_NQR_line_MHz": 2.56}}}, "ground_state": {"method": "r²SCAN", "program": "dft", "energy_above_hull_meV_per_atom": 22, "magnetic_order": "none"}, "notes_on_the_results": {"notes": ["By Löwdin's projections in the DFT code, Au1's d orbitals hold 9.73 electrons, and dxy + dx²−y² − (dxz + dyz)/2 − dz² is 0.00, with z along the axis of Vzz; Au2's d orbitals hold 9.72 electrons, and dxy + dx²−y² − (dxz + dyz)/2 − dz² is 0.00, with z along the axis of Vzz; Au3's d orbitals hold 9.72 electrons, and dxy + dx²−y² − (dxz + dyz)/2 − dz² is 0.00, with z along the axis of Vzz. These counts move charge from anions to cations, so they compare only between sites with like neighbours, and to about 0.03 electron. A positive imbalance makes Vzz more positive, but uneven p orbitals, which aren't counted, often outweigh it.", "The gradient at Au1, Au2 and Au3 is less sure than the known error says. Those of linear gold(I) were 11 to 38% too small, and those of square-planar gold(III) up to 1.9 mm/s off, most of all where the measured one is near zero.", "At Ca1, Ca2, Ca3 and Zn, a coarser mesh of k-points may change the gradient by up to a quarter, or by 0.04 × 10²¹ V/m² where it is small.", "Where the asymmetry is near 1, Vzz's sign and axis say little."]}, "run_times": {"this_property": ["r²SCAN single point with electric field gradients (14 atoms, 720 k-points): 42 s on 16 vCPUs (Intel Xeon).", "r²SCAN single point with electric field gradients on a coarser k-mesh as a check (14 atoms, 288 k-points): 2.2 min on 4 vCPUs (Intel Xeon).", "r²SCAN single point (14 atoms, 288 k-points): 20 s on 16 vCPUs (AMD EPYC).", "Together these used 25 vCPU-minutes."]}}